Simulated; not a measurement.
{"formula": "NaNdO2", "space_group": "I4_1/amd", "property": "lattice thermal conductivity", "of": {"temperature_K": 600}, "method": {"name": "the phonons' Boltzmann equation with three-phonon, four-phonon and isotope scattering, and wave-like tunnelling between branches, on forces from r²SCAN", "program": "Our DFT code, phono3py 4.13 and FourPhonon 1.3, with our own scripts for the force constants", "known_error": "In our test of r²SCAN near 300 K on 7 crystals with such strongly damped phonons, it was typically a factor of 1.4 from the measured value, and mostly too low."}, "notes": ["The crystal is taken as perfectly ordered, and any mixing of its elements on one kind of site, as in a solid solution, would usually lower the conductivity, and greatly if their masses differ widely.", "The conductivity is a mean over directions, for the perfect lattice as it is at 0 K, whether or not that survives to this temperature.", "The force constants were fitted to the forces in 90 randomly displaced supercells, with Born charges found by perturbation theory in our DFT code with r²SCAN.", "The strongest bonds set the cubic forces' share, which says little of a loosely held atom.", "The carriers' medians are weighted by the heat that each mode carries, and that of the free path needn't be the product of the other two. These medians follow whichever modes still carry the heat, so more scattering can raise them.", "Branches are counted from the lowest at each wavevector.", "The phonons' mesh has 1,210 wavevectors, and a listed mode's share of the heat is that of all its equivalent wavevectors together. The modes nearest Γ also stand for the longer waves that the mesh misses, so their shares, and those of the lowest frequencies, depend on the mesh. The four-phonon rates are sampled at random, so the lifetime and share of a mode that is scattered mostly that way can be far off.", "Tunnelling between branches is in the conductivity, and is left out of the shares of the heat and of the medians.", "The 4f levels of Nd, which scatter phonons and hold heat in a real crystal, are left out.", "Wavevectors q are in the reciprocal axes of the conventional cell.", "Our tests of these vibrations against measurement had no crystal with a partly filled 4f shell in the core.", "The remaining notes are on the crystal's structure and ground state.", "Nd is calculated as trivalent, with its 4f electrons held in the core, so their moment and levels are left out. Its PAW file is pslibrary's, regenerated with an added f projector that was set by agreement with VASP.", "The gap in r²SCAN is usually too narrow, but the 4f levels that are left out, above all Pr's and Tb's, can really lie inside a wide gap, and make the real one narrower still."], "caution": "Some of these results are doubtful; see the notes after them.", "values": {"conductivity_W_per_m_K": 2.8, "conductivity_by_axis_W_per_m_K": {"a": 2.9, "b": 2.9, "c": 2.6}, "isotopically_pure_conductivity_W_per_m_K": 2.8, "conductivity_in_100_nm_grains_W_per_m_K": 2.1, "conductivity_by_axis_within_one_100_nm_grain_W_per_m_K": {"a": 2.0, "b": 2.0, "c": 2.1}, "frequency_below_which_heat_is_carried_in_100_nm_grains_cm-1": {"50%": 79, "90%": 312}, "percent_of_heat_by_the_lowest_three_branches_in_100_nm_grains": 58, "lattice_thermal_diffusivity_mm2_per_s": 1.1, "isochoric_heat_capacity_MJ_per_m3_K": 2.58, "heat_carriers": {"median_free_path_nm": 17, "median_speed_km_per_s": 2.9, "median_lifetime_ps": 5.5, "percent_of_heat_capacity_that_carries_half_the_heat": 0.5}, "frequency_below_which_heat_is_carried_cm-1": {"50%": 55, "90%": 239}, "percent_of_heat_by_frequency_cm-1": {"0 to 50": 48, "50 to 100": 23, "100 to 150": 12, "150 to 200": 3, "200 to 250": 4, "250 to 300": 2, "300 to 350": 3, "over 350": 4}, "percent_of_heat_by_branch": {"1": 14, "2": 43, "3": 13, "4": 4, "5": 4, "6": 2, "7 to 24": 20}, "modes_that_carry_the_most_heat": [{"branch": 2, "at": "q = (1/11, 0, 0)", "equivalent_wavevectors": 4, "frequency_cm-1": 22, "speed_km_per_s": 3.3, "lifetime_ps": 140, "percent_of_heat": 13.7}, {"branch": 2, "at": "q = (1/11, 0, 1/5)", "equivalent_wavevectors": 8, "frequency_cm-1": 29, "speed_km_per_s": 3.2, "lifetime_ps": 23, "percent_of_heat": 3.5}, {"branch": 1, "at": "q = (1/11, 0, 0)", "equivalent_wavevectors": 4, "frequency_cm-1": 19, "speed_km_per_s": 3.0, "lifetime_ps": 40, "percent_of_heat": 3.3}, {"branch": 2, "at": "q = (2/11, 0, 1/5)", "equivalent_wavevectors": 8, "frequency_cm-1": 46, "speed_km_per_s": 3.0, "lifetime_ps": 30, "percent_of_heat": 3.1}, {"branch": 2, "at": "q = (1/11, 1/11, 0)", "equivalent_wavevectors": 4, "frequency_cm-1": 27, "speed_km_per_s": 3.0, "lifetime_ps": 35, "percent_of_heat": 2.5}, {"branch": 2, "at": "q = (2/11, 0, 0)", "equivalent_wavevectors": 4, "frequency_cm-1": 42, "speed_km_per_s": 3.0, "lifetime_ps": 38, "percent_of_heat": 2.2}, {"branch": 1, "at": "q = (0, 0, 1/5)", "equivalent_wavevectors": 2, "frequency_cm-1": 19, "speed_km_per_s": 3.0, "lifetime_ps": 57, "percent_of_heat": 2.2}, {"branch": 2, "at": "q = (0, 0, 1/5)", "equivalent_wavevectors": 2, "frequency_cm-1": 19, "speed_km_per_s": 3.0, "lifetime_ps": 57, "percent_of_heat": 2.2}], "heat_capacity_weighted_anharmonic_linewidth_percent_of_frequency": 7.7, "that_linewidth_without_four_phonon_scattering_percent": 4.7, "cubic_forces_at_classical_thermal_displacements_percent_of_harmonic": 25, "four_phonon_percent_of_heat_carrying_phonons_scattering": 28, "tunnelling_percent_of_conductivity": 17}, "structure": {"origin_choice": 2, "cell": {"a": 4.748, "c": 10.958}, "sites": [["Na", "4a", 0, 0.75, 0.125], ["Nd", "4b", 0, 0.25, 0.375], ["O", "8e", 0, 0.25, 0.1552]], "relaxed_in": "r²SCAN", "starting_structure": "a calculated one from the Materials Project"}, "ground_state": {"method": "r²SCAN", "program": "our DFT code", "energy_above_hull_meV_per_atom": 0, "magnetic_order_without_4f_moments": "none"}, "notes_on_the_results": {"notes": ["The conductivity would be 53% higher without four-phonon scattering, and unchanged in the relaxation-time approximation.", "Our own correction for the longest sound waves, which phono3py's mesh samples poorly, gives 12% of the conductivity.", "The grains' walls are taken to scatter every phonon. The conductivity in grains includes 0.46 W/(m K) of tunnelling, which was calculated again with the walls' scattering added to the modes' widths. The values by axis within one grain include tunnelling.", "Tunnelling isn't calculated again for the mean values without four-phonon scattering and with one isotope of each element, but is held at 0.46 W/(m K).", "By the fitted force constants, the lowest optical mode at Γ is 78 cm⁻¹, moving the atoms mostly along c, with 87% of its kinetic energy on Na; and the lowest mode of the waves that double the cell, at q = (1/2, 0, 1/2), is 61 cm⁻¹, moving the atoms mostly along c, with 58% of its kinetic energy on Nd and 33% on Na. A mode can be low because its atoms are heavy, so these shares needn't show which atom is held most loosely.", "At 600 K its phonons are strongly damped. Heat then also shifts their frequencies, which is left out, and can change the value by a third or more.", "A separate calculation of its harmonic spectrum, by frozen waves, found no imaginary mode at its own wavevectors.", "The remaining notes are on the crystal's structure and ground state.", "Learned potentials relaxed some other structures of this formula and put them higher, and DFT didn't calculate them, so one may still be lower."]}, "run_times": {"this_property": ["Drawing of randomly displaced supercells: 1 s on 4 vCPUs (Intel Xeon).", "Our DFT code, r²SCAN single point, 92 runs: from 7 s (32 atoms, 4 k-points) to 28 s (40 atoms, 2×2×2 k-mesh) on 4 vCPUs (AMD EPYC), summing to 26 min.", "Our DFT code, r²SCAN single point, 2 runs (40 atoms, 12 k-points): 11 to 12 s each on 16 vCPUs (AMD EPYC).", "Our DFT code, r²SCAN DFPT permittivity and Born charges with their ground state (8 atoms, 75 k-points, 144-point k-mesh for the field's response in a reduced basis, 384-point k-mesh for the sum of the electric susceptibility): 2.2 min on 4 vCPUs (AMD EPYC).", "phono3py and FourPhonon, phonon Boltzmann transport with three-phonon scattering and randomly sampled four-phonon processes, after a fit of force constants to given forces (8 atoms, 1,210 three-phonon q-points): 2.7 min on 16 vCPUs (Intel Xeon).", "Together these used 2.7 vCPU-hours."]}}